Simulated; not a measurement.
{"formula": "HfV4Ru5", "space_group": "P4/mmm", "property": "magnetic ground state among collinear orders", "method": {"name": "r²SCAN", "program": "dft", "known_error": "On metals of V to Ni other than oxides and halides in our tests, it told rightly whether a magnet has a net moment or is an antiferromagnet in 82 of 96, made strong magnets' net moments 14% too large on average, and gave moments to 13 of 22 that have no magnetic order. Its competing phases and elements may have used any of our builds. Put on one zero, their energies agreed within 0.13 meV per atom in nine of ten, but about one magnetic run in fifty ended in another state."}, "notes": ["The moments are spins alone, and a site's is that within a sphere whose radius is about 0.4 of its atom's shortest bond.", "A label such as V1 counts that element's sites, in the structure's order.", "The values with spin–orbit coupling rest on a further run, with no atom moved and the spins started along c. All the others leave it out.", "Plain r²SCAN's moments in the antiferromagnetic metals that we tested were about right where the measured ones are large, but 1 to 2 μB too high where those are about 2 μB or less. Plain r²SCAN also gives moments, small or large, to many metals that have no magnetic order."], "caution": "Some of these results are doubtful; see the notes after them.", "values": {"magnetic_order": "antiferromagnetic", "kind_of_order_is_decided_in_this_method": false, "net_moment_μB_per_formula_unit": 0.0, "site_moments_μB": {"V1": [0.33, -0.33], "V2": [0.62, -0.62], "Ru1": [0.08, -0.08], "Ru2": [0.1, -0.1], "Ru3": [0.12, -0.12]}, "with_spin_orbit": {"sizes_of_spin_moments_μB": {"V": {"from": 0.32, "to": 0.62}}}, "without_it_on_the_same_k_points": {"sizes_of_spin_moments_μB": {"V": {"from": 0.32, "to": 0.63}}}, "list_of_orders": [{"order": "the ground state's order (spins opposed in none of the V2–V2 pairs at 2.98 Å, none at 3.04 Å and all of the V1–V1 pairs at 6.74 Å)", "energy_meV_per_magnetic_atom": -0.8}, {"order": "parallel spins", "energy_meV_per_magnetic_atom": 0}, {"order": "spins opposed in none of the V2–V2 pairs at 2.98 Å, all at 3.04 Å and all of the V1–V1 pairs at 6.74 Å (0.2 to 0.5 μB on V)", "energy_meV_per_magnetic_atom": 6.5}]}, "structure": {"cell": {"a": 2.979, "c": 15.917}, "sites": [["Hf", "1a", 0, 0, 0], ["V", "2g", 0, 0, 0.2117], ["V", "2g", 0, 0, 0.4044], ["Ru", "1d", 0.5, 0.5, 0.5], ["Ru", "2h", 0.5, 0.5, 0.127], ["Ru", "2h", 0.5, 0.5, 0.3124]], "relaxed_in": "r²SCAN", "starting_structure": "a calculated one from the Alexandria database"}, "ground_state": {"method": "r²SCAN", "program": "dft", "energy_above_hull_meV_per_atom": 68}, "notes_on_the_results": {"notes": ["By their coarse meshes of k-points, the list's energies can be several meV off.", "The magnetic order is undecided, since the lowest states are too close to rank with confidence. One of them has a net moment of 1.5 μB per formula unit, and the values are for another. Spins are parallel out to 6.70 Å, and opposed in all of the V1–V1 pairs at 6.74 Å and in none of the V1–V2 pairs at 6.80 Å.", "This is the lowest state found from 27 collinear starts. The list's distances and energies, per V, are from rougher runs with fewer k-points, on the structure relaxed from parallel spins. With the full k-points, and relaxed only where that promised a gain, this state lies 1.0 meV per V below parallel spins. Relaxing this order promised next to no gain, so its structure is the one to which the parallel start relaxed. The list leaves out further states, from +6.7 up."]}}